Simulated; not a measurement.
{"material": "amorphous La₅₃Hf₄₇ oxide", "nominal_atomic_percent": {"Hf": 17.18, "La": 19.38, "O": 63.44}, "how_its_cells_were_made": "The learned potential PET-MAD-S 1.6 cooled 6 melts of about 101 atoms (starting temperature 4200 to 4500 K) at 92 to 99 K/ps, with its pressure corrected to DFT's, to 45% of their starting temperature, and then to 300 K in a few ps. VASP, in r²SCAN+rVV10 without spin, then relaxed each glass's atoms and volume at 0 K. Springs kept the hot anions from pairing. So fast a quench leaves more disorder than a real glass has, and the composition may really crystallise or unmix.", "cell": "Number 6 of 6. One cell's values scatter about the glass's.", "atoms_in_the_cell": {"Hf": 17, "La": 20, "O": 64}, "structure": {"method": "A learned potential's quench, last relaxed in r²SCAN+rVV10 by our DFT code.", "cubic_cell_side_angstrom": 11.347, "positions_angstrom": {"Hf": [[2.38, 6.19, 4.9], [10.52, 1.29, 7.13], [1.35, 3.3, 10.15], [4.16, 8.38, 3.26], [0.92, 8.87, 10.03], [9.33, 9.4, 5.57], [3.94, 8.49, 7.42], [5.78, 5.87, 9.12], [6.38, 6.39, 0.68], [7.84, 3.88, 2.94], [1.67, 2.94, 5.03], [11.25, 0.52, 9.98], [8.94, 2.48, 0.27], [7.33, 0.74, 9.1], [9.47, 10.4, 0.79], [4.54, 4.96, 3.33], [6.42, 10.4, 5.88]], "La": [[5.16, 2.88, 11.27], [6.78, 0.65, 2.66], [0.41, 6.27, 7.8], [7.58, 8.34, 2.82], [3.61, 4.09, 7.55], [5.73, 9.57, 10.98], [2.95, 6.01, 11.18], [6.86, 2.59, 5.86], [3.64, 0.32, 4.34], [0.6, 8.48, 2.56], [8.54, 4.21, 8.63], [10.49, 0.94, 3.68], [9.93, 6.11, 0.54], [10.11, 5.6, 4.76], [1.08, 9.55, 6.24], [0.74, 3.8, 2.05], [6.46, 6.38, 5.92], [2.23, 0.52, 1.2], [8.8, 8.48, 8.9], [3.8, 0.41, 8.41]], "O": [[1.67, 4.67, 6.18], [6.13, 0.54, 7.43], [0.27, 1.93, 0.11], [8.57, 1.94, 7.64], [4.43, 4.53, 9.79], [7.48, 6.6, 8.24], [4.36, 6.57, 7.81], [9.61, 3.69, 1.88], [1.68, 10.86, 10.3], [9.13, 0.87, 1.7], [9.28, 0.75, 10.46], [5.6, 6.73, 3.66], [11.22, 11.08, 8.07], [1.71, 8.07, 0.24], [11.02, 9.74, 4.39], [5.83, 3.53, 3.54], [5.06, 7.14, 10.52], [1.85, 8.36, 8.27], [11.14, 6.12, 2.57], [0.83, 4.96, 0.11], [6.9, 5.08, 10.65], [4.33, 9.56, 9.04], [3.34, 10.41, 6.53], [7.81, 5.82, 2.05], [10.02, 5.07, 7.08], [11.16, 3.45, 4.28], [7.88, 4.71, 4.85], [2.57, 4.3, 3.62], [1.68, 1.62, 3.3], [6.16, 4.32, 7.53], [5.84, 0.8, 4.85], [7.47, 10.2, 1.33], [0.65, 7.09, 5.36], [5.3, 8.22, 1.6], [9.67, 4.08, 10.58], [10.52, 9.87, 10.41], [2.78, 2.34, 9.08], [10.42, 8.54, 7.06], [8.02, 9.86, 7.03], [7.16, 2.74, 1.34], [4.46, 0.75, 1.92], [8.58, 7.61, 4.88], [5.51, 0.69, 10.11], [0.69, 1.39, 5.87], [5.27, 9.74, 4.17], [4.25, 5.32, 5.37], [2.71, 9.78, 2.95], [7.83, 10.21, 4.33], [9.71, 8.57, 1.69], [7.58, 10.24, 9.78], [11.31, 2.27, 8.85], [5.73, 8.64, 6.56], [8.26, 2.16, 3.98], [10.88, 7.33, 9.78], [3.18, 7.96, 5.44], [2.84, 6.79, 3.0], [9.68, 0.18, 5.73], [1.86, 4.96, 9.08], [7.69, 7.7, 11.27], [7.45, 2.49, 10.11], [11.34, 10.75, 1.62], [3.38, 2.25, 5.91], [4.74, 5.15, 1.29], [2.68, 2.99, 0.38]]}}, "density": {"method": "The volume that VASP's r²SCAN+rVV10 gave after the learned potential's quench.", "known_error": "It was 4% from the measured density (root mean square) in 45 oxide glasses and dense films.", "g_per_cm3": 7.77}, "thermal_conductivity": {"method": "Calculated by the harmonic theory of Allen and Feldman, in r²SCAN+rVV10 without spin, by our plane-wave PAW DFT code. That relaxed the cell's atoms again at its volume, to 0.003 eV/Å, and found its force constants by perturbation theory, at 500 eV and Γ. They were interpolated to 4×4×4 wavevectors, with the long-ranged forces of the Born charges. A mode's diffusivity sums its couplings to the others by the heat flux, and we gave that sum's delta function a Gaussian's standard deviation of 0.93 meV, which is four spacings of the lower half of the modes. The modes have Bose–Einstein statistics, and the structure is frozen at every temperature. Anharmonicity, the long free paths of sound waves, any electrons' heat and a film's interfaces are left out.", "known_error": "It usually reads low, and it failed its check on films. For about 55 bulk oxide glasses at room temperature, it gave a median 0.8 of the measured value, and 0.65 to 1.1 for eight in ten. About a quarter of those were measured as diffusivities, which we multiplied by our own heat capacities. For 19 oxide and nitride films the median was 0.8 too, but that range was 0.5 to 1.6, and it predicted the changes between one laboratory's films no better than assuming none. In–Zn and In–Ga–Zn oxides read 0.45 to 0.75, and no oxide of Hf or Zr could be checked. Other temperatures are nearly unchecked, and the cold values can be much lower still, as Si₃N₄'s was at 100 K.", "at_300_k_w_per_m_k": 0.759, "along_x_y_and_z_at_300_k_w_per_m_k": [0.75, 0.757, 0.77], "by_temperature_w_per_m_k": {"100 K": 0.411, "150 K": 0.549, "200 K": 0.647, "250 K": 0.713, "300 K": 0.759, "400 K": 0.813, "500 K": 0.842, "600 K": 0.859}}, "dielectric_response": {"method": "Perturbation theory in r²SCAN+rVV10 by our DFT code, on a shifted 2×2×2 mesh, with the ions' part from the harmonic modes at Γ. One soft mode can dominate that part in a cell.", "known_error": "These weren't themselves checked against measurements. In 356 oxide cells both constants were a median 2% above those of a method in VASP, whose static constant erred by about 25% against measured oxides. That one was 1.6 to 1.8 times too high for five of nine films with much La or Zr, and only 0.4 to 0.6 of the four highest measured constants, those of Nb₂O₅, SrTa₂O₆, LaLuO₃ and a bismuth borate.", "electronic_dielectric_constant": 4.36, "static_dielectric_constant": 25.4, "mean_born_charges_e": {"Hf": 4.77, "La": 4.2, "O": -2.58}}, "run_times": ["r²SCAN+rVV10 relaxation, perturbation theory with a field and Allen–Feldman sums in our DFT code (101 atoms): 877 s on 16 vCPUs (AMD EPYC)."]}